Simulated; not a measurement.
{"formula": "Hf4IrCu3", "space_group": "Pmmm", "property": "relaxed structure and formation energy", "method": {"name": "r²SCAN", "program": "dft", "known_error": "On alloys and other crystals with few anions or none in our tests, it missed measured formation enthalpies by 0.05 eV per atom and volumes by 1.5% on average. Its competing phases and elements may have used any of our builds. Put on one zero, their energies agreed within 0.13 meV per atom in nine of ten, but about one magnetic run in fifty ended in another state."}, "notes": ["A learned potential took the relaxation's first steps, and DFT finished it. No distortion of lower symmetry was looked for, except any that an order of spins or orbitals brings, so the crystal may be unstable against one.", "The values with spin–orbit coupling rest on a further run, with no atom moved and the spins started along c. All the others leave it out.", "The hull is built from a list of measured and predicted phases of these elements, in the same method. Most of those were relaxed by a learned potential and then loosely by DFT, which in a few left the potential's cell as it was.", "In our tests the cohesive energies of 22 transition metals missed by 0.4 eV per atom on average, and a compound carries its elements' errors in proportion.", "The states at the Fermi level are averaged over about 0.1 eV.", "A label such as Hf1 counts that element's sites, in the structure's order.", "The formation energy is relative to hcp Hf, fcc Ir and fcc Cu.", "Our list of phases has no other structure of this formula, so none was compared."], "caution": "Some of these results are doubtful; see the notes after them.", "structure": {"cell": {"a": 3.262, "b": 4.553, "c": 9.099}, "sites": [["Hf", "1a", 0, 0, 0], ["Hf", "1c", 0, 0, 0.5], ["Hf", "2r", 0, 0.5, 0.2496], ["Ir", "1f", 0.5, 0.5, 0], ["Cu", "1h", 0.5, 0.5, 0.5], ["Cu", "2s", 0.5, 0, 0.2565]], "relaxed_in": "r²SCAN", "before_relaxation": {"source": "a calculated one from the Alexandria database", "space_group": "Pmmm", "cell": {"a": 3.303, "b": 4.56, "c": 9.119}, "sites": [["Hf", "1a", 0, 0, 0], ["Hf", "1c", 0, 0, 0.5], ["Hf", "2r", 0, 0.5, 0.2481], ["Ir", "1f", 0.5, 0.5, 0], ["Cu", "1h", 0.5, 0.5, 0.5], ["Cu", "2s", 0.5, 0, 0.2583]]}}, "values": {"formation_energy_eV_per_atom": -0.354, "energy_above_hull_meV_per_atom": 69, "cohesive_energy_eV_per_atom": 5.89, "band_gap_eV": 0.0, "states_at_fermi_level_per_eV_per_atom": 0.88, "unenhanced_sommerfeld_coefficient_mJ_per_K2_per_mol_of_atoms": 2.08, "density_g_per_cm3": 13.48, "volume_Å3_per_atom": 16.89, "magnetic_order": "antiferromagnetic", "kind_of_order_is_decided_in_this_method": false, "net_moment_μB_per_formula_unit": 0.0, "formation_energy_with_spin_orbit_eV_per_atom": -0.36, "band_gap_with_spin_orbit_eV": 0.0, "states_at_fermi_level_with_spin_orbit_per_eV_per_atom": 0.9, "dimensions_of_bonding": 3, "is_polar": false, "nearest_neighbours_Å": {"Hf–Cu": 2.75, "Hf–Ir": 2.8}, "neighbours": {"Hf1": "4 Ir at 2.80 Å, 4 Cu at 2.85 Å and 6 Hf (4 at 3.22 and 2 at 3.26 Å)", "Hf2": "8 Cu (4 at 2.75 and 4 at 2.80 Å) and 6 Hf (4 at 3.22 and 2 at 3.26 Å)", "Hf3": "2 Ir at 2.80 Å, 6 Cu at 2.80 Å and 6 Hf (4 at 3.22 and 2 at 3.26 Å)", "Ir": "8 Hf at 2.80 Å, 4 Cu at 3.26 Å and 2 Ir at 3.26 Å", "Cu1": "8 Hf at 2.80 Å and 6 Cu (4 at 3.18 and 2 at 3.26 Å)", "Cu2": "8 Hf (2 at 2.75, 4 at 2.80 and 2 at 2.85 Å), 4 Cu (2 at 3.18 and 2 at 3.26 Å) and 2 Ir at 3.26 Å"}, "lowest_mixture_of_other_formulas": [{"formula": "Hf7Cu10", "space_group": "Cmce", "share_of_atoms": 0.607, "formation_energy_eV_per_atom": -0.19, "structure_is_from": "the Materials Project"}, {"formula": "Hf2Ir", "space_group": "Pnma", "share_of_atoms": 0.321, "formation_energy_eV_per_atom": -0.812, "structure_is_from": "OQMD"}, {"formula": "Hf2IrCu", "space_group": "P2_1/m", "share_of_atoms": 0.071, "formation_energy_eV_per_atom": -0.662, "structure_is_by_analogy": true}], "energy_above_that_mixture_meV_per_atom": 69}, "notes_on_the_results": {"notes": ["The magnetic order is undecided, since the lowest states are too close to rank with confidence. DFT often gives a metal weak moments that the real one lacks, so this one's may not be real."]}, "run_times": {"relaxation_and_ground_state": ["The learned potential PET-MAD, first guess at the structure, which DFT may not use (8 atoms): 17 s on 4 vCPUs (AMD EPYC).", "r²SCAN single point, 9 runs (8 atoms): from 14 s (240 k-points, light settings) to 35 s (224 k-points, spin-polarised, light settings) on 4 vCPUs, summing to 4.0 min.", "r²SCAN single point, 10 runs (spin-polarised): from 15 s (16 atoms, 135 k-points, light settings) to 56 s (16 atoms, 308 k-points) on 16 vCPUs, summing to 5.2 min.", "r²SCAN relaxation, 3 runs (spin-polarised, 5 steps): from 20 s (8 atoms, 288 k-points) to 2.1 min (16 atoms, 308 k-points) on 16 vCPUs (AMD EPYC), summing to 3.0 min.", "r²SCAN single point with band energies (16 atoms, 308 k-points, bands at 186 k-points, spin-polarised): 95 s on 16 vCPUs (AMD EPYC).", "r²SCAN single point with density of states (16 atoms, 70 k-points, 560-point k-mesh for the density of states, spin-polarised): 40 s on 16 vCPUs (AMD EPYC).", "r²SCAN+SOC single point with density of states (16 atoms, 70 k-points, 560-point k-mesh for the density of states): 2.5 min on 16 vCPUs (AMD EPYC).", "Together these used 3.7 vCPU-hours."]}}